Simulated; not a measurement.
{"formula": "Mg3BN3", "space_group": "P6_3/m", "property": "large polarons", "method": {"name": "r²SCAN, by Fröhlich's model and Feynman's solution of it, from the band masses, the Born charges and the vibrations at Γ", "program": "dft", "known_error": "In our tests on six simple semiconductors and halides, the electrons' coupling lay within 20% of the value that follows from measurements in five (listed by Devreese, arXiv:cond-mat/0004497) and was half of it in CuCl (whose measured phonon we took from memory), and holes, edges of d or f bands and compounds of Pb, Bi or Po weren't tested."}, "notes": ["Masses are in electron masses, at the polar phonons' energy from each band edge, and α is the Fröhlich coupling. The model leaves out short-range forces, which can trap a carrier whatever its α.", "Here k is in the reciprocal vectors of the cell that is given.", "The remaining notes are on the crystal's structure and ground state.", "The gap in r²SCAN is typically 20 to 30% too narrow, by our tests."], "caution": "Some of these results are doubtful; see the notes after them.", "structure": {"cell": {"a": 6.036, "c": 4.474}, "sites": [["Mg", "6h", 0.3537, 0.0777, 0.25], ["B", "2c", "1/3", "2/3", 0.25], ["N", "6h", 0.0981, 0.6915, 0.25]], "relaxed_in": "r²SCAN", "starting_structure": "a calculated one from the Alexandria database"}, "values": {"electron_frohlich_coupling": 0.974, "electron_polaron_binding_meV": 78, "electron_polaron_mass_m_e": 0.41, "hole_frohlich_coupling": 2.39, "hole_polaron_binding_meV": 197, "hole_polaron_mass_m_e": 3.8, "mean_longitudinal_polar_phonon_meV": 80}, "ground_state": {"method": "r²SCAN", "program": "dft", "energy_above_hull_meV_per_atom": 40, "magnetic_order": "none"}, "notes_on_the_results": {"notes": ["ε∞ is 4.76 and ε₀ is 12.0, and 1/ε∞ − 1/ε₀, as a mean over directions, is 0.125. The longitudinal polar modes that screen most lie between 47 and 137 meV.", "Electrons, at Γ: the conductivity mass is 0.34, and α uses ⟨√m⟩² = 0.33. Summed over the polar modes, α is 0.97, and with a mean phonon of 79 meV the length √(ħ/2mω) is 12.0 Å. The polaron is bound by 78.3 meV, and its mass is 0.41.", "Holes, at a point near k = (0.33, 0.33, 0.33): the conductivity mass is 2.4, and α uses ⟨√m⟩² = 2.1. Summed over the polar modes, α is 2.39, and with a mean phonon of 80 meV the length √(ħ/2mω) is 4.8 Å. The polaron is bound by 197 meV, and its mass is 3.8. So heavy a carrier, with so short a length, may really be a small polaron, which this model doesn't describe.", "Each band within 0.12 eV of an edge is calculated out to 0.4 Å⁻¹ from it, and interpolated smoothly between the calculated directions. The conductivity mass is from the carriers' mean squared speed in those bands, by Boltzmann's weights. Their kT is set to two fifths of the phonons' energy, so that a parabolic band's current would be carried at that energy.", "For the coupling and the range of masses, a band is taken as a parabola in each direction, which understates α and the polaron's mass where it flattens further out. Where it doesn't reach the phonons' energy, the parabola is fitted where it comes nearest to that, and is rough. In the coupling, a split-off band counts by its Boltzmann factor at 300 K, or is left out if it's over 0.04 eV away and flat in some direction. A polaron's mass is the conductivity mass times the factor that Feynman's whole solution gives for the ellipsoid that best fits its band.", "The remaining notes are on the crystal's structure and ground state.", "Another structure of this formula, a measured one (COD 1511235) in space group P6_3/mmc, lies 24 meV per atom below the crystal."]}, "run_times": {"this_property": ["r²SCAN DFPT Γ-point phonons, permittivity and Born charges with their ground state (14 atoms, 80 k-points, further k-points of its own for the field's response): 15 s on 16 vCPUs (Intel Xeon).", "r²SCAN single point with band energies, 2 runs (14 atoms, 80 k-points): 4 s (bands at 1 k-point) and 5 s (bands at 49 k-points) on 4 vCPUs (AMD EPYC).", "r²SCAN single point with band energies (14 atoms, 80 k-points, bands at 393 k-points): 10 s on 16 vCPUs (Intel Xeon).", "Together these used 7.3 vCPU-minutes."]}}